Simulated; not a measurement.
{"formula": "Rb2NaInO3", "space_group": "Cmme", "property": "effective masses", "method": {"name": "r²SCAN without spin–orbit coupling or phonons, as the bare bands' conductivity masses, averaged over each edge's carriers at 300 K", "program": "The DFT code and BoltzTraP2 26.3.1", "known_error": "We have no test on bands as narrow as its holes', whose masses depend strongly on the functional, and whose real carriers often hop as small polarons, while in our tests the electrons' masses of 12 semiconductors were 8% off HSE06's."}, "notes": ["A carrier's mass is the harmonic mean over directions.", "The distance to the next band is the least at one k-point, among the states within 0.1 eV of the edge.", "The remaining notes are on the crystal's structure and ground state.", "The gap of an oxide of Zn, Cd, In or tetravalent Sn in r²SCAN is often half the real one."], "values": {"electron_mass_mₑ": 0.36, "electron_masses_by_direction_mₑ": {"along a": 0.34, "along b": 0.37, "along c": 0.37}, "electron_density_of_states_mass_mₑ": 0.35, "effective_density_of_conduction_states_at_300_K_per_cm3": 5.2e+18, "conduction_bottom_at": "Γ", "distance_to_the_next_conduction_band_eV": 2.61, "hole_mass_mₑ": 4.5, "hole_masses_by_direction_mₑ": {"along c": 3.3, "along b": 5.1, "along a": 6.2}, "hole_density_of_states_mass_mₑ": 6.4, "effective_density_of_valence_states_at_300_K_per_cm3": 4.1e+20, "valence_top_at": "Γ", "distance_to_the_next_valence_band_eV": 0.03}, "structure": {"cell": {"a": 6.645, "b": 11.575, "c": 7.056}, "sites": [["Rb", "4a", 0.25, 0, 0], ["Rb", "4g", 0, 0.25, 0.3381], ["Na", "4b", 0.25, 0, 0.5], ["In", "4g", 0, 0.25, 0.8213], ["O", "4e", 0.25, 0.25, 0], ["O", "8m", 0, 0.098, 0.6756]], "relaxed_in": "r²SCAN", "starting_structure": "a calculated one, made by putting other elements into a structure from the Materials Project or the Crystallography Open Database and relaxing it with the learned potential PET-OMat"}, "ground_state": {"method": "r²SCAN", "program": "dft", "energy_above_hull_meV_per_atom": 26, "magnetic_order": "none"}, "run_times": {"this_property": ["r²SCAN single point with band energies, 3 runs (14 atoms, 36 k-points): from 12 s (bands at 1 k-point) to 17 s (bands at 44 k-points) on 4 vCPUs (Intel Xeon), summing to 43 s.", "r²SCAN single point with band energies, 4 runs (14 atoms, 36 k-points): from 10 s (bands at 244 k-points) to 17 s (bands at 320 k-points) on 16 vCPUs (Intel Xeon), summing to 56 s.", "BoltzTraP2, band interpolation and Boltzmann transport (14 atoms, 9 bands, 455 irreducible k-points): 15 s on 4 vCPUs (Intel Xeon).", "Together these used 19 vCPU-minutes."]}}